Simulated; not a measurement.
{"property": "formation energy and charge levels of a defect in a 2D semiconductor or insulator", "host": "monolayer WS₂ (2H) under 4% biaxial tension", "formula": "WS2", "defect": "Ge on a site of S", "symbol": "Ge_S", "series": ["Atoms on a site of S, in monolayer WS₂ under 4% biaxial tension, with what is put in changing", "Ge_S in monolayer WS₂, with the biaxial strain changing"], "method": "Plane-wave PAW DFT in our DFT code, on a free-standing monolayer that repeats only in its plane, with no symmetry and no vibrations. r²SCAN+rVV10 made 94 rough relaxations in a cell of 48 sites at one k-point, from different sites, remade bonds, random moves and net spins, and from the lowest neutral shapes among 120 relaxations in a learned potential. The search had no starts from the learned potential PET-MAD. In 3,051 other cases its starts gave a neutral form over 0.1 eV (4% of a typical gap) below the other first starts' in 1.0%, and such a form of another defect in 2.4%. That test covered only neutral states. r²SCAN+rVV10 relaxed the lowest few at each charge in the main cell of 108 sites at Γ, and HSE06, which has no dispersion here, relaxed the lowest few of those, and each charge's shape at the next. r²SCAN+rVV10 also tried HSE06's lowest. rev-vdW-DF2 relaxed only r²SCAN+rVV10's lowest, or failing that HSE06's. Each of these three functionals has its own lattice, which is strained and held. Forces were brought under 0.025 eV/Å. The charges from −2 to +2 were tried. The screened hybrid is a single point on HSE06's structure. It is r²SCAN with a share of exact exchange that follows the sheet's calculated screening, from 6% at short range to 100% at long range. Spin–orbit coupling is only in the values that name it, which are single points with any moment along the normal. Each listed charge's lowest state in the main cell was tested by our DFT code's search for lower electronic states. A charged cell is corrected to a lone defect by our own form of the dielectric-slab correction (after Komsa and others, Phys. Rev. X 4, 031044), with r²SCAN+rVV10's static polarisabilities and the far atoms' potentials.", "lab_check_and_known_error": "This kind missed its lab check for levels, sites and ionisation energies, and passed it for the type of doping. The levels were measured by tunnelling in Mo and W dichalcogenides on substrates, while these sheets are free, and are themselves uncertain by 0.1 to 0.35 eV. With spin–orbit shifts added, HSE06's one-electron levels missed 21 measured depths by 0.30 eV on average (14% of the gap, against a mark of 10%), mostly by being shallower, and ordered 87% of clearly different pairs rightly. Its charge transition levels missed 12 by 0.29 eV (15%), the screened hybrid's by 0.27 (14%), and both ordered only 55% rightly. HSE06 had the measured type of doping in 24 of 26 cases, and the site, shape or spin in 10 of 14, some of them measured on thicker crystals, and two hosts' ionisation energies missed by 3% on average. Before doubtful measurements were set aside those were 25 of 29, 10 of 15 and, for three hosts, 6%. No formation energy was checked against a measurement. In r²SCAN+rVV10, and mostly in Mo and W dichalcogenides, a cell about twice as large moved formation energies and levels by 0.02 eV on average (under 1% of the mean energy or gap), though a shallow carrier's can move by 0.2. In that functional VASP repeated 49 formation energies to 0.02 eV on average (0.7% of their mean size), and 99 levels to under 0.01 eV (0.3% of the gap). In 59 cases from across this kind, a search with three times the starts found an HSE06 state that was over 0.1 eV lower (4% of a typical gap) at 10 of 195 charges, by up to 0.85 eV, though at none in a Mo or W dichalcogenide.", "definitions": "A defect counts as named while its guests stay near their sites and no other atom leaves its own by most of a bond. Other defects of the same atoms, such as swaps, weren't searched in full. Charge transition levels are thermodynamic, between the lowest shapes and spins found at each charge, and include the weakly screened energy of charging a sheet in vacuum. Of the band gaps, only the screened hybrid's and G₀W₀'s have that energy too, so a level just beyond another method's edge (a negative depth) can be inside a free sheet's gap. The screened hybrid's depths can be a few tenths of an eV too large, as its gap is mostly wider than G₀W₀'s and lacks spin–orbit coupling. A substrate or a dielectric would narrow the gap, and make donors and acceptors shallower. A carrier spreads over the cell if its mean weight on the outer half of the atoms is over 60% of that on all. A charge that is only such a carrier isn't counted, and a method that doesn't hold a charge has no value for its levels. A defect that is positive at mid-gap acts as a donor, and one that is negative as an acceptor, while a neutral one may still be a deep trap. There two charges are given where a level lies within 0.1 eV, and a neutral defect's spread carrier counts as given up. The screening length is 2π times the in-plane polarisability. One-electron levels are Kohn–Sham eigenvalues above that method's valence band, aligned by the far atoms with no charge correction. They're among the ten bands on either side of the last filled one, less those that spread over the cell. Without spin or spin–orbit coupling each holds two electrons. HSE06's solid reservoirs have r²SCAN+rVV10's cells, which are scaled to its own minimum unless they hold layers, chains or molecules. In a limit that is rich in one of the host's elements, the monolayer sets the other's, and no further compound is considered. A method in which the monolayer is unstable against its elements has no such limits. Heights count from the bent sheet, and nearest atoms are in Å from the defect's middle, with z along the normal. Moments are Hirshfeld's. A small v is a vacancy.", "notes": ["In r²SCAN+rVV10 the level to the charge +2 lies well inside the valence band, and isn't listed.", "At the charge +1, r²SCAN+rVV10 didn't hold a further hole at the defect.", "In HSE06 the level to the charge -2 lies well inside the conduction band, and isn't listed."], "host_values": {"lattice_constants_Å": {"HSE06": [3.285], "r²SCAN+rVV10": [3.297], "rev-vdW-DF2": [3.3]}, "bonds_in_HSE06_Å": {"W–S": [2.43]}, "band_gap_eV": {"HSE06": 1.38, "screened hybrid": 1.91, "r²SCAN+rVV10": 1.02, "rev-vdW-DF2": 1.01, "r²SCAN+rVV10 with spin–orbit coupling": 0.99}, "valence_band_from_the_vacuum_eV": {"HSE06": -5.89, "screened hybrid": -6.17, "r²SCAN+rVV10": -5.69, "rev-vdW-DF2": -5.74, "r²SCAN+rVV10 with spin–orbit coupling": -5.67}, "static_screening_length_in_r²SCAN+rVV10_Å": 41.2, "formation_energy_eV_per_formula_unit": {"HSE06": -2.58, "r²SCAN+rVV10": -2.39, "rev-vdW-DF2": -2.34}}, "formation_energy_when_neutral_eV": {"from diamond-structure Ge and α-S": {"HSE06": 3.33, "r²SCAN+rVV10": 3.36, "rev-vdW-DF2": 3.17}, "on the two limits": "They are lower bounds, since a guest's own compounds with the host's elements may form first, which can raise them by several eV.", "W-rich, with Ge from diamond-structure Ge": {"HSE06": 2.04, "r²SCAN+rVV10": 2.16, "rev-vdW-DF2": 2.0}, "S-rich, with Ge from diamond-structure Ge": {"HSE06": 3.33, "r²SCAN+rVV10": 3.36, "rev-vdW-DF2": 3.17}}, "charge_with_the_Fermi_level_at_mid_gap": {"HSE06": "0", "screened hybrid": "0", "r²SCAN+rVV10": "0", "rev-vdW-DF2": "0"}, "charges_stable_within_the_gap": {"HSE06": [0, -1], "screened hybrid": [0, -1]}, "charge_transition_levels": [{"transition": "(0/-1)", "from_the_vacuum_eV": {"HSE06": -4.96, "screened hybrid": -5.03, "r²SCAN+rVV10": -4.98, "rev-vdW-DF2": -4.98, "r²SCAN+rVV10 with spin–orbit coupling": -4.97}, "above_the_valence_band_eV": {"HSE06": 0.93, "screened hybrid": 1.14, "r²SCAN+rVV10": 0.71, "rev-vdW-DF2": 0.76, "r²SCAN+rVV10 with spin–orbit coupling": 0.7}, "below_the_conduction_band_eV": {"HSE06": 0.45, "screened hybrid": 0.77, "r²SCAN+rVV10": 0.31, "rev-vdW-DF2": 0.25, "r²SCAN+rVV10 with spin–orbit coupling": 0.29}}], "agreement_of_the_methods": "HSE06, r²SCAN+rVV10 and rev-vdW-DF2 agree on the sign of the formation energy from the elements, and span 0.19 eV, or 6% of the largest. HSE06, screened hybrid, r²SCAN+rVV10 and rev-vdW-DF2 agree on its charge at mid-gap. From the vacuum, the 4 functionals' (0/-1) levels span 0.07 eV, or 5% of HSE06's gap.", "states": [{"charge": 0, "method": "HSE06", "net_spin_μB": 0, "structure": "One Ge lies 0.23 Å inwards from a site of S, with 3 W at 2.49 Å and 1 S at 2.56 Å.", "Bader_charges_e": ["Ge +0.13"], "one_electron_levels_in_the_gap_eV": {"HSE06": ["1.34: empty, 42% on Ge, 33% on W, 24% on S"], "r²SCAN+rVV10 with spin–orbit coupling": ["0.84 (×2): empty"]}, "nearest_atoms": ["Ge 0.00 0.00 1.32", "W 0.00 -2.12 0.02", "W -1.84 1.06 0.03", "W 1.84 1.06 0.02", "S 0.00 0.00 -1.24", "S -1.70 2.91 1.55", "S -3.37 0.01 1.55", "S 3.37 0.01 1.55", "S 1.69 2.91 1.55", "S -1.68 -2.92 1.55", "S 1.67 -2.92 1.55"], "next_states_found": [{"higher_by_eV": {"HSE06": 0.45}, "net_spin_μB": 2, "structure": "One Ge lies 0.08 Å outwards from a site of S, with 3 W at 2.57 Å."}]}, {"charge": -1, "method": "HSE06", "net_spin_μB": 1, "structure": "One Ge lies 0.09 Å outwards from a site of S, with 3 W at 2.56 Å.", "largest_moments_μB": ["Ge 0.57", "W 0.08", "W 0.08", "W 0.08"], "Bader_charges_e": ["Ge -0.01"], "one_electron_levels_in_the_gap_eV": {"HSE06": ["0.10: up, filled, 56% on W, 34% on S, 10% on Ge"], "r²SCAN+rVV10 with spin–orbit coupling": ["0.01: filled", "0.12: filled"]}, "charge_correction_eV": 0.71, "nearest_atoms": ["Ge 0.00 0.00 1.62", "W 0.00 -1.98 0.00", "W -1.72 0.99 0.00", "W 1.72 0.99 0.00", "S 0.00 0.00 -1.41", "S -1.66 2.87 1.53", "S -3.31 0.00 1.53", "S -1.65 -2.87 1.53", "S 1.65 -2.87 1.53", "S 3.31 0.00 1.52", "S 1.66 2.87 1.53"]}], "lowest_neutral_shapes_of_the_search": [{"method": "r²SCAN+rVV10, roughly, in the small cell", "above_the_lowest_eV": 0.0, "net_spin_μB": 0, "structure": "One Ge lies 0.24 Å inwards from a site of S, with 3 W at 2.48 Å and 1 S at 2.57 Å."}, {"method": "r²SCAN+rVV10, roughly, in the small cell", "above_the_lowest_eV": 0.34, "net_spin_μB": 2, "structure": "One Ge lies 0.12 Å outwards and 0.08 Å sideways from a site of S, with 3 W at 2.55 (×2) and 2.64 Å."}, {"method": "r²SCAN+rVV10, roughly, in the small cell", "above_the_lowest_eV": 0.56, "net_spin_μB": 2, "structure": "One Ge lies 0.52 Å outwards from a site of S, with 3 W at 2.78 and 2.80 (×2) Å."}], "run_times": ["r²SCAN+rVV10 single point in our DFT code (48 atoms): 14 s on 4 vCPUs (AMD EPYC).", "r²SCAN+rVV10 rough relaxations of the search, up to eight in turn, in our DFT code, 21 runs (48 atoms): 37 to 1,207 s each on 4 vCPUs (AMD EPYC 9755).", "relaxations with a learned potential, and not DFT (48 atoms): 8 s on one shared H100.", "r²SCAN+rVV10 single point in our DFT code, 5 runs (108 atoms): 31 to 129 s each on 16 vCPUs (AMD EPYC, AMD EPYC 9755, Intel Xeon).", "r²SCAN+rVV10 relaxation in our DFT code, 12 runs (108 atoms): 71 to 261 s each on 16 vCPUs (AMD EPYC 9755, Intel Xeon 6975P-C).", "HSE06 single point in our DFT code (108 atoms): 100 s on 16 vCPUs (AMD EPYC).", "HSE06 relaxation in our DFT code, 8 runs (108 atoms): 12 to 21 s each on one H100.", "HSE06 search for a lower electronic state in our DFT code, 3 runs (108 atoms): 29 to 38 s each on one H100.", "r²SCAN+rVV10 search for a lower electronic state in our DFT code, 3 runs (108 atoms): 373 to 611 s each on 16 vCPUs (AMD EPYC 9755).", "screened hybrid single point in our DFT code (108 atoms): 735 s on 16 vCPUs (AMD EPYC).", "screened hybrid single point with a search for a lower electronic state in our DFT code, 3 runs (108 atoms): 35 to 66 s each on one H100.", "rev-vdW-DF2 single point in our DFT code (108 atoms): 43 s on 16 vCPUs (Intel Xeon).", "rev-vdW-DF2 relaxation with a search for a lower electronic state in our DFT code, 3 runs (108 atoms): 76 to 239 s each on 16 vCPUs (AMD EPYC 9755).", "r²SCAN+rVV10 spin–orbit single point in our DFT code (108 atoms): 14 s on one H100.", "r²SCAN+rVV10 spin–orbit single point with a search for a lower electronic state in our DFT code, 3 runs (108 atoms): 15 to 26 s each on one H100."]}